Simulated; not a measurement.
{"formula": "CaGd2O4", "space_group": "Fd-3m", "property": "Bader charges", "method": {"name": "r²SCAN, with Bader's analysis of the density", "program": "our DFT code", "known_error": "In our tests on over 100 crystals, our DFT code's and VASP's mean charges of an element differed by 0.01 e in the median, and by about 0.3 e at most, in perchlorates, where our DFT code's match a calculation with all the electrons."}, "notes": ["A Bader charge is not an oxidation state: in a salt it's usually smaller, and in an alloy it also counts how the atoms share the space.", "Our own script averages the atoms' charges, and gives any maximum of the density on a bond between two like atoms of a non-metal or metalloid to those atoms.", "The remaining notes are on the crystal's structure and ground state.", "The gap in r²SCAN is typically 20 to 30% too narrow, by our tests.", "r²SCAN can choose the wrong magnetic order, or give one to a crystal that really has none."], "values": {"mean_charges_e": {"Ca": 1.6, "Gd": 2.09, "O": -1.44}, "mean_basin_volumes_Å3": {"Ca": 14.7, "Gd": 14.7, "O": 17.8}}, "structure": {"origin_choice": 2, "cell": {"a": 9.734}, "sites": [["Ca", "8a", 0.125, 0.125, 0.125], ["Gd", "16d", 0.5, 0.5, 0.5], ["O", "32e", 0.262, 0.262, 0.262]], "relaxed_in": "r²SCAN", "starting_structure": "a calculated one from the Materials Project"}, "ground_state": {"method": "r²SCAN", "program": "our DFT code", "energy_above_hull_meV_per_atom": 78, "magnetic_order": "antiferromagnetic"}, "run_times": {"this_property": ["Our DFT code, r²SCAN single point with Bader charges (14 atoms, 6×6×6 k-mesh, spin-polarised): 26 s on 16 vCPUs (AMD EPYC)."]}}